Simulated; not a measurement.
{"formula": "BiSbO4", "space_group": "C2/c", "property": "relaxed structure and ground state", "method": {"name": "RPBE", "program": "dft", "in_general": "The crystal is relaxed with density functional theory in a plane-wave PAW code, using RPBE, a GGA functional, with spin. DFT starts from a learned potential's guess (PET-MAD or PET-OMat) where that lies near the starting structure, and from the starting structure too where the guess goes far. A few collinear magnetic orders are tried wherever a moment survives, and the relaxation keeps the starting symmetry unless such an order lowers it. All this is at 0 K, for perfectly ordered crystals, without zero-point energy, spin–orbit coupling, a Hubbard U or long-range dispersion forces.", "caveats": ["Spin–orbit coupling, which is left out, may narrow this gap. In our tests on 266 insulators with bismuth, pooled over methods from PBE and r²SCAN to hybrids and G₀W₀, it took 0.45 eV off the gap in the median, and up to 1.7."]}, "values": {"volume_Å3_per_atom": 14.46, "density_g_per_cm3": 7.55, "formation_energy_eV_per_atom": -1.158, "band_gap_eV": 2.1, "least_direct_gap_eV": 2.11, "magnetic_order": "none"}, "structure": {"cell": {"a": 12.299, "b": 5.012, "c": 5.752, "beta": 101.81}, "sites": [["Bi", "4e", 0, 0.2276, 0.25], ["Sb", "4c", 0.25, 0.25, 0], ["O", "8f", 0.0965, 0.0928, 0.9573], ["O", "8f", 0.1882, 0.5034, 0.7239]], "relaxed_in": "RPBE", "starting_structure": "a measured one from the Crystallography Open Database", "before_relaxation": {"space_group": "C2/c", "cell": {"a": 12.029, "b": 4.878, "c": 5.452, "beta": 105.29}, "sites": [["Bi", "4e", 0, 0.2375, 0.25], ["Sb", "4c", 0.25, 0.25, 0], ["O", "8f", 0.095, 0.091, 0.966], ["O", "8f", 0.188, 0.458, 0.678]]}}, "measured": ["Measured at 293 K: a = 12.029 Å, b = 4.878 Å, c = 5.452 Å and β = 105.29° (Acta Chemica Scandinavica, 1995; COD 1558107). The relaxed volume is 12.5% larger. In the measured cell, the relaxed fractional coordinates put every atom within 0.34 Å of its measured place."], "notes_on_the_results": {"notes": ["Relaxed BiSbO₄: space group C2/c, 12 atoms in the primitive cell, 14.46 Å³ per atom, 7.55 g/cm³", "Neighbours: Bi has 6 O (2 at 2.20, 2 at 2.35 and 2 at 2.71 Å). Sb has 6 O (2 at 2.01, 2 at 2.04 and 2 at 2.05 Å) [SbO₆ octahedron, angles 82 to 98°]. O1 has 1 Sb at 2.01 Å and 2 Bi at 2.20 and 2.35 Å. O2 has 2 Sb at 2.04 and 2.05 Å (137° apart) and 1 Bi at 2.71 Å. The shortest Bi–Sb distance is 3.65 Å, Bi–Bi 3.67 Å and Sb–Sb 3.81 Å.", "Formation energy: −1.158 eV per atom, from rhombohedral Bi (space group R-3m), rhombohedral Sb (space group R-3m) and O₂ molecules.", "Magnetism: no moments survive from a start with parallel spins.", "Band gap (RPBE): 2.10 eV, indirect, from Γ to a point near k = (0.75, 0, 0). The least direct gap is 2.11 eV, at a point near k = (0.67, 0, 0). Spin–orbit coupling, which is left out, may narrow this gap. In our tests on 266 insulators with bismuth, pooled over methods from PBE and r²SCAN to hybrids and G₀W₀, it took 0.45 eV off the gap in the median, and up to 1.7. Here k is in the reciprocal axes of the conventional cell."]}, "run_times": {"this_calculation": ["RPBE single point, 2 runs (12 atoms): 20 s (60 k-points, spin-polarised) and 23 s (240 k-points) on 4 vCPUs (Intel Xeon).", "RPBE relaxation, 2 runs (12 atoms): 12 s (50 k-points, 2 steps) and 15 s (60 k-points, 9 steps) on 4 vCPUs (Intel Xeon).", "RPBE single point with band energies, 2 runs (12 atoms, 50 k-points): 7 s (bands at 17 k-points) and 18 s (bands at 130 k-points) on 4 vCPUs (Intel Xeon).", "Together these used 6.3 vCPU-minutes."]}}